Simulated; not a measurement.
{"formula": "Ca3AgZn8", "space_group": "R3m", "property": "plasma frequency and Fermi velocity", "method": {"name": "r²SCAN", "program": "The DFT code and BoltzTraP2 26.3.1", "known_error": "In our tests on 28 metals, its plasma frequencies missed the measured ones by 13% in the median and were mostly too high, most of all in the magnets Fe and FeSn, at 1.7 and 2.6 times the measured."}, "notes": ["BoltzTraP2 interpolated the bands from 663 irreducible k-points. The sums over the Fermi surface are at 300 K, without spin–orbit coupling. The plasma frequency is Drude's, unscreened. All electrons are taken to have one mean free path λ, which isn't calculated. Correlations that make electrons heavier are left out."], "structure": {"cell": {"a": 5.361, "c": 26.515}, "sites": [["Ca", "3a", 0, 0, 0], ["Ca", "3a", 0, 0, 0.1269], ["Ca", "3a", 0, 0, 0.5086], ["Ag", "3a", 0, 0, 0.6294], ["Zn", "3a", 0, 0, 0.3147], ["Zn", "3a", 0, 0, 0.8174], ["Zn", "9b", 0.1673, 0.8327, 0.3975], ["Zn", "9b", 0.1671, 0.8329, 0.9001]], "relaxed_in": "r²SCAN", "starting_structure": "a calculated one from the Alexandria database"}, "values": {"plasma_frequency_eV": 4.64, "rms_fermi_velocity_1e5_m_per_s": 6.31, "resistivity_times_mean_free_path_1e-16_ohm_m2": 15.3, "lowest_plasma_frequency_eV": 4.63, "highest_plasma_frequency_eV": 4.64, "resistivity_times_mean_free_path_along_best_axis_1e-16_ohm_m2": 15.2, "resistivity_times_mean_free_path_along_worst_axis_1e-16_ohm_m2": 15.3}, "ground_state": {"method": "r²SCAN", "program": "dft", "energy_above_hull_meV_per_atom": 59, "magnetic_order": "none"}, "notes_on_the_results": {"notes": ["The plasma frequency is 4.64 eV in the ab plane and 4.63 along c, with a root mean square of 4.64. On their own k-mesh, these sums have 0.38 states per eV and atom at the Fermi level.", "The resistivity times λ is 15.3 × 10⁻¹⁶ Ω m² in the ab plane and 15.2 along c, with a harmonic mean of 15.3."]}, "run_times": {"this_property": ["r²SCAN single point with band energies (12 atoms, 242 k-points, bands at 48 k-points): 38 s on 4 vCPUs (AMD EPYC).", "r²SCAN single point with band energies, 6 runs (12 atoms, 242 k-points): from 17 s (bands at 98 k-points) to 66 s (bands at 663 k-points) on 16 vCPUs (AMD EPYC), summing to 4.2 min.", "BoltzTraP2, band interpolation and Boltzmann transport, 4 runs (12 atoms): from 5 s (6 bands, 48 irreducible k-points) to 9 s (7 bands, 663 irreducible k-points) on 4 vCPUs (AMD EPYC), summing to 28 s.", "Together these used 71 vCPU-minutes."]}}